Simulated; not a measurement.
{"formula": "Ca3BiP", "space_group": "Pm-3m", "property": "effective masses", "method": {"name": "r²SCAN+rVV10 without spin–orbit coupling or phonons, as the bare bands' conductivity masses, averaged over each edge's carriers at 300 K", "program": "The DFT code and BoltzTraP2 26.3.1", "known_error": "In our tests on two lead chalcogenides, of whose gaps spin–orbit coupling takes much, masses without it were about four times the measured ones or more."}, "notes": ["The distance to the next band is the least at one k-point, among the states within 0.1 eV of the edge.", "A density-of-states mass gives the effective density of states at 300 K, and can lie under the conductivity mass where a band isn't parabolic.", "Spin–orbit coupling splits a degenerate valence top, and in our tests on nine cubic crystals made the holes' density-of-states mass 1.8 times lighter.", "The remaining notes are on the crystal's structure and ground state.", "The ground state's two gaps alone don't show whether spin–orbit coupling has inverted the bands.", "Without spin–orbit coupling, the gap in r²SCAN+rVV10 of a compound of Pb, Bi or Po can be far wider than the real one, as it is in PbTe and Bi₂Te₃.", "With spin–orbit coupling a gap in r²SCAN+rVV10 is usually too narrow, unless the bands are inverted, so it needn't be nearer the real one than the gap without."], "caution": "Some of these results are doubtful; see the notes after them.", "structure": {"cell": {"a": 5.386}, "sites": [["Ca", "3c", 0, 0.5, 0.5], ["Bi", "1a", 0, 0, 0], ["P", "1b", 0.5, 0.5, 0.5]], "relaxed_in": "r²SCAN+rVV10", "starting_structure": "a calculated one from the Materials Project"}, "values": {"electron_mass_mₑ": 0.096, "electron_density_of_states_mass_mₑ": 0.079, "effective_density_of_conduction_states_at_300_K_per_cm3": 5.6e+17, "conduction_bottom_at": "Γ", "distance_to_the_next_conduction_band_eV": 0.19, "hole_mass_mₑ": 0.27, "hole_density_of_states_mass_mₑ": 0.48, "effective_density_of_valence_states_at_300_K_per_cm3": 8.5e+18, "valence_top_at": "Γ", "distance_to_the_next_valence_band_eV": 0.0}, "ground_state": {"method": "r²SCAN+rVV10", "program": "dft", "energy_above_hull_meV_per_atom": 81, "magnetic_order": "none"}, "notes_on_the_results": {"notes": ["Spin–orbit coupling, which is left out, takes much of HSE06's gap, so the real masses may be far from these, and even several times lighter.", "Three bands meet at the valence top, to within 5 meV.", "Spin–orbit coupling may invert these bands, which would make these masses false.", "The remaining notes are on the crystal's structure and ground state.", "The crystal lies 81 meV per atom above another structure of this formula, one from OQMD in space group Pnma."]}, "run_times": {"this_property": ["r²SCAN+rVV10 single point with band energies, 4 runs (5 atoms, 128 k-points): from 7 s (bands at 22 k-points) to 9 s (bands at 28 k-points) on 4 vCPUs (AMD EPYC), summing to 31 s.", "r²SCAN+rVV10 single point with band energies, 2 runs (5 atoms, 128 k-points, bands at 320 k-points): 4 to 7 s each on 16 vCPUs (AMD EPYC).", "BoltzTraP2, band interpolation and Boltzmann transport (5 atoms, 6 bands, 86 irreducible k-points): 7 s on 4 vCPUs (AMD EPYC).", "Together these used 5.5 vCPU-minutes."]}}